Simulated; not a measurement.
{"property": "hyperfine couplings of a paramagnetic defect, as ESR and ENDOR would see them", "host": "wurtzite GaN", "formula": "GaN", "defect": "Sb on a site of N", "symbol": "Sb_N", "charge": 1, "spin_S": "1/2", "method": "Every coupling is calculated by DFT, and not measured, in the plane-wave PAW program VASP 6.6.1 (a patched build), with the tensors as in Szász, Hornos, Marsman and Gali (Phys. Rev. B 88, 075202). Each is under its method's name: the screened hybrid HSE06; DD-PBE0, an unscreened hybrid with a share of 1/ε∞ = 0.184 of exact exchange (with ε∞ from r²SCAN in our DFT code); the meta-GGA r²SCAN; or the GGA PBEsol. With less exact exchange a trapped carrier tends to spread further. The cell has 156 sites, on r²SCAN's lattice from our DFT code, with the Γ point alone, a cutoff of 405 eV and the PAW files Ga_d_GW, N and Sb_d_GW. The starting structure and the spin came from an earlier search over sites, shapes and spins, in r²SCAN and HSE06 in our DFT code. HSE06 relaxed it at that spin, aiming at forces under 0.05 eV/Å. Each method was then made self-consistent at that one structure and spin, from HSE06's orbitals. To show the one k-point's error, which is probably smaller in the hybrids, PBEsol was also run on a 2×2×2 Monkhorst–Pack mesh. The contact term includes VASP's perturbative term for the core's polarisation at N, which VASP finds with a GGA's potential in every method. It leaves out the frozen core's polarisation at Ga and Sb. The calculation is scalar-relativistic, with no spin–orbit coupling, and so has no g shift and no orbital term. It has no vibrations either. Nuclear spins, moments and abundances are from EasySpin's table, after Stone (IAEA INDC(NDS)-0658 and 0650).", "lab_check": "For nuclei other than transition-metal guests' own, the method passed its check against 73 measured couplings of 45 centres: HSE06's median error in a coupling's size was 7%, with 65 within 30%. DD-PBE0's was 7%, r²SCAN's 10% and PBEsol's 19%. HSE06's median error in 16 measured quadrupole couplings' sizes was 8%, and 58 of 71 centres had the point group of their source's model. Signs weren't checked, and many of the measured values were read from abstracts or from others' tables. Another 8 measured centres have no finished calculation.", "known_error": "In tests in HSE06 on a few centres, the largest coupling of the atom with the most spin changed by up to 7% in a cell twice as large (5 centres, in SiC, AlN, Si₃N₄ and HfO₂), by up to 3% with a higher cutoff and finer grids (9 centres), and by under 1% when relaxed further (10). In the first two of those tests, weaker couplings changed by up to 11% and 6%. All of those were at the Γ point. For five more centres in smaller cells of InGaZnO₄, In₂O₃ and ZnO, three of them at a mean-value point, the higher cutoff and finer grids changed none by over 4%. In narrower gaps the spin reaches further, and the errors are larger: for Se⁺ in Si, in PBEsol, 512 sites on a mesh changed the nearest Si's coupling by about 20%, and a weaker one by over a factor of two. Each PAW file was tested on a few small radicals or free ions, against all-electron X2C in PySCF in the same functional, with the coupling's operator by our own code. Each isotope below has VASP's error in a for the worst test with s-like spin, and for the worst with pure p or d spin, whose a comes from polarisation alone, where there was such a test. Those errors are percentages of the all-electron HSE06 value, and a positive one lies on the side away from zero. With p or d spin, much of r²SCAN's and PBEsol's difference from HSE06 in a is this error in the core's treatment, so b and the atoms' spins compare the functionals more fairly. The field gradients weren't tested in that way. Quadrupole couplings of B, Zn, Ga, Ge and In may be somewhat off. Searching 47 defects again, with three times the random moves, found a state that was over 0.1 eV lower at 5 of their 154 stable charges (3%), all in oxides.", "definitions": "Couplings are for H = S·A·I, with the state's whole spin S, and include the sign of the isotope's magnetic moment. The isotropic part a is the contact term. The axial part b is half of the dipolar principal value of largest size, so an axial tensor has a + 2b along its axis and a − b across it. At g = 2, 28.0 MHz splits a line by 1 mT. Vzz is the electric field gradient's principal value of largest size, and η is |Vxx − Vyy|/|Vzz|. In the methods other than HSE06, b and Vzz are from the principal values whose axes lie nearest to HSE06's. An atom's spin is the net spin, in electrons, of all the space that is nearer to it than to any other atom, so a vacancy's is shared among its neighbours. The parts by angular momentum are those within its PAW sphere, which misses much of a diffuse orbital and can take in some of a neighbour's. Places are in Å from the defect's middle. They and the axes are in the Cartesian frame of the primitive cell below. A small v is a vacancy.", "structure_in_HSE06": {"in_words": "One Sb lies on a 4-fold site of N, with 4 Ga at 2.40 to 2.48 Å.", "atoms_as_element_x_y_z_spin": ["Sb 0.00 0.00 0.00 0.39", "Ga 0.00 0.00 -2.40 0.00", "Ga 0.05 -2.24 0.89 0.02", "Ga -1.91 1.18 0.90 0.02", "Ga 1.98 1.16 0.93 0.11"]}, "spin_on_all_atoms_by_element": {"HSE06": {"Ga": 0.18, "N": 0.43, "Sb": 0.39}, "DD-PBE0": {"Ga": 0.18, "N": 0.44, "Sb": 0.38}, "r²SCAN": {"Ga": 0.16, "N": 0.47, "Sb": 0.37}, "PBEsol": {"Ga": 0.18, "N": 0.49, "Sb": 0.33}, "PBEsol on the mesh": {"Ga": 0.18, "N": 0.48, "Sb": 0.33}}, "isotopes": {"¹²¹Sb": {"I": "5/2", "γ/2π_MHz/T": 10.255, "Q_barn": -0.543, "natural_abundance_percent": 57.21, "tests_on_radicals": {"with s-like spin": {"all_electron_a_in_HSE06_MHz": 2781, "VASP's_error_percent": {"HSE06": 3, "r²SCAN": -2, "PBEsol": 7}}, "with pure p spin": {"all_electron_a_in_HSE06_MHz": -213, "VASP's_error_percent": {"HSE06": 0, "r²SCAN": 128, "PBEsol": -37}}, "VASP's_error_in_b_in_HSE06_percent": 0}}, "⁶⁹Ga": {"I": "3/2", "γ/2π_MHz/T": 10.248, "Q_barn": 0.171, "natural_abundance_percent": 60.108, "tests_on_radicals": {"with s-like spin": {"all_electron_a_in_HSE06_MHz": 1783, "VASP's_error_percent": {"HSE06": -1, "r²SCAN": -3, "PBEsol": 0}}, "with pure p spin": {"all_electron_a_in_HSE06_MHz": -310, "VASP's_error_percent": {"HSE06": 22, "r²SCAN": 31, "PBEsol": 5}}, "VASP's_error_in_b_in_HSE06_percent": -2}}, "¹⁴N": {"I": "1", "γ/2π_MHz/T": 3.078, "Q_barn": 0.02044, "natural_abundance_percent": 99.632, "tests_on_radicals": {"with s-like spin": {"all_electron_a_in_HSE06_MHz": 127, "VASP's_error_percent": {"HSE06": 2, "r²SCAN": 13, "PBEsol": 5}}, "with pure p spin": {"all_electron_a_in_HSE06_MHz": 26.2, "VASP's_error_percent": {"HSE06": 6, "r²SCAN": 67, "PBEsol": 22}}, "VASP's_error_in_b_in_HSE06_percent": 3}}}, "about_the_shells": "No symmetry was imposed on the runs. The approximate point group has those of the crystal's operations that keep the nearby atoms within 0.07 Å (0.2 Å in a flexible network, if its bonds match), and the main spins and their couplings within 15%, in HSE06 or on a mesh if one was run. Spins and tensors are averaged over it, since the supercell and its k-point often have less symmetry than the defect. Where they split like nuclei by more than that, the group found is too low. A shell is the nuclei of one element that lie about as far from the defect's middle and whose principal values match within about 5% of the largest, by symmetry or by chance. Its values are their mean, and its place, neighbours and axis are those of one of them. Only the defect's own atoms, those with the most spin and the most strongly coupled are given, and none that lies nearly as close to the defect's image in the next cell. The values are for one frozen structure, whose spin can be gathered on fewer atoms than ESR finds. A real centre that hops or tunnels between like distortions shows their average, and one on another of the host's sites may differ. This centre's point group is instead that of a tighter relaxation in our DFT code. Its atoms' places here fit that group too, but its main spins or their tensors depart from it by over 15%, so their means are rougher than usual.", "approximate_point_group": "Cs", "shells": [{"nucleus": "¹²¹Sb", "count": 1, "role": "the defect's own and the one with the most spin in HSE06", "place_Å": "0.00 0.00 0.00", "neighbours": "4 Ga at 2.40 to 2.48 Å", "spin_on_each_atom": {"HSE06": 0.394, "DD-PBE0": 0.381, "r²SCAN": 0.366, "PBEsol": 0.328, "PBEsol on the mesh": 0.333}, "spin_in_its_sphere_in_HSE06": {"s": 0.003, "p": 0.295, "d": 0.003}, "isotropic_a_MHz": {"HSE06": -159, "DD-PBE0": -156, "PBEsol": -35.8, "PBEsol on the mesh": -37.3}, "axial_b_MHz": {"HSE06": 401, "DD-PBE0": 389, "r²SCAN": 372, "PBEsol": 338, "PBEsol on the mesh": 338}, "principal_values_in_HSE06_MHz": [642, -562, -557], "axis_of_b_in_HSE06": "0.87 0.50 0.04", "quadrupole_coupling_eQVzz/h_MHz": {"HSE06": -733, "DD-PBE0": -710, "r²SCAN": -658, "PBEsol": -606, "PBEsol on the mesh": -608}, "η_in_HSE06": 0.02}, {"nucleus": "⁶⁹Ga", "count": 1, "place_Å": "1.98 1.16 0.93", "from_the_nearest_atom_with_the_most_spin_Å": 2.48, "neighbours": "3 N at 1.89 to 1.91 Å and 1 Sb at 2.48 Å", "spin_on_each_atom": {"HSE06": 0.113, "DD-PBE0": 0.109, "r²SCAN": 0.1, "PBEsol": 0.092, "PBEsol on the mesh": 0.094}, "spin_in_its_sphere_in_HSE06": {"s": -0.001, "p": 0.056, "d": 0.021}, "isotropic_a_MHz": {"HSE06": -64.2, "DD-PBE0": -59.0, "r²SCAN": -71.1}, "axial_b_MHz": {"HSE06": 44.4, "DD-PBE0": 43.1, "r²SCAN": 40.8, "PBEsol": 36.1, "PBEsol on the mesh": 36.9}, "principal_values_in_HSE06_MHz": [-109, -108, 24.6], "axis_of_b_in_HSE06": "0.82 0.47 0.33", "quadrupole_coupling_eQVzz/h_MHz": {"HSE06": 54.2, "DD-PBE0": 52.7, "r²SCAN": 49.3, "PBEsol": 46.6, "PBEsol on the mesh": 47.2}, "η_in_HSE06": 0.12}, {"nucleus": "⁶⁹Ga", "count": 1, "place_Å": "0.00 0.00 -2.40", "from_the_nearest_atom_with_the_most_spin_Å": 2.4, "neighbours": "3 N at 1.93 Å and 1 Sb at 2.40 Å", "spin_on_each_atom": {"HSE06": -0.002, "DD-PBE0": -0.001, "r²SCAN": -0.003, "PBEsol": 0.002, "PBEsol on the mesh": 0.002}, "spin_in_its_sphere_in_HSE06": {"s": -0.002, "p": -0.006, "d": 0.002}, "isotropic_a_MHz": {"HSE06": -43.2, "DD-PBE0": -40.4, "r²SCAN": -40.7, "PBEsol": -30.8, "PBEsol on the mesh": -30.6}, "axial_b_MHz": {"HSE06": -2.17, "DD-PBE0": -2.04, "r²SCAN": -2.6, "PBEsol": -1.76, "PBEsol on the mesh": -1.63}, "principal_values_in_HSE06_MHz": [-47.5, -41.4, -40.6], "axis_of_b_in_HSE06": "0.10 0.06 0.99", "quadrupole_coupling_eQVzz/h_MHz": {"HSE06": 19.6, "DD-PBE0": 19.0, "r²SCAN": 17.6, "PBEsol": 17.2, "PBEsol on the mesh": 17.7}, "η_in_HSE06": 0.06}, {"nucleus": "⁶⁹Ga", "count": 2, "place_Å": "-1.91 1.18 0.90", "from_the_nearest_atom_with_the_most_spin_Å": 2.42, "neighbours": "3 N at 1.91 to 1.94 Å and 1 Sb at 2.42 Å", "spin_on_each_atom": {"HSE06": 0.024, "DD-PBE0": 0.024, "r²SCAN": 0.021, "PBEsol": 0.024, "PBEsol on the mesh": 0.024}, "spin_in_its_sphere_in_HSE06": {"s": -0.002, "p": 0.008, "d": 0.007}, "isotropic_a_MHz": {"HSE06": -37.1, "DD-PBE0": -35.3, "r²SCAN": -40.0, "PBEsol": -23.0, "PBEsol on the mesh": -23.8}, "axial_b_MHz": {"HSE06": 8.74, "DD-PBE0": 8.67, "r²SCAN": 8.17, "PBEsol": 8.01, "PBEsol on the mesh": 8.16}, "principal_values_in_HSE06_MHz": [-46.1, -45.5, -19.6], "axis_of_b_in_HSE06": "0.80 -0.51 -0.32", "quadrupole_coupling_eQVzz/h_MHz": {"HSE06": 22.1, "DD-PBE0": 21.5, "r²SCAN": 19.7, "PBEsol": 19.5, "PBEsol on the mesh": 19.9}, "η_in_HSE06": 0.46}, {"nucleus": "⁶⁹Ga", "count": 2, "place_Å": "-1.62 -4.65 0.71", "from_the_nearest_atom_with_the_most_spin_Å": 4.98, "neighbours": "4 N at 1.92 to 1.95 Å", "spin_on_each_atom": {"HSE06": 0.005, "DD-PBE0": 0.005, "r²SCAN": 0.005, "PBEsol": 0.006, "PBEsol on the mesh": 0.006}, "spin_in_its_sphere_in_HSE06": {"s": 0.001, "p": 0.004, "d": 0.002}, "isotropic_a_MHz": {"HSE06": 12.5, "DD-PBE0": 13.6, "r²SCAN": 13.7, "PBEsol": 17.6, "PBEsol on the mesh": 15.9}, "axial_b_MHz": {"HSE06": 3.12, "DD-PBE0": 3.24, "r²SCAN": 3.45, "PBEsol": 3.51, "PBEsol on the mesh": 3.59}, "principal_values_in_HSE06_MHz": [18.7, 9.59, 9.15], "axis_of_b_in_HSE06": "-0.07 0.93 -0.37", "quadrupole_coupling_eQVzz/h_MHz": {"HSE06": -8.08, "DD-PBE0": -8.0, "r²SCAN": -7.81, "PBEsol": -7.6, "PBEsol on the mesh": -7.73}, "η_in_HSE06": 0.34}, {"nucleus": "¹⁴N", "count": 2, "place_Å": "3.26 0.01 0.09", "from_the_nearest_atom_with_the_most_spin_Å": 3.26, "neighbours": "4 Ga at 1.91 to 1.98 Å", "spin_on_each_atom": {"HSE06": 0.081, "DD-PBE0": 0.081, "r²SCAN": 0.082, "PBEsol": 0.078, "PBEsol on the mesh": 0.078}, "spin_in_its_sphere_in_HSE06": {"s": 0.004, "p": 0.058}, "isotropic_a_MHz": {"HSE06": 9.82, "DD-PBE0": 9.13, "r²SCAN": 11.4, "PBEsol": 7.17, "PBEsol on the mesh": 7.62}, "core's_part_of_a_in_HSE06_MHz": -4.29, "axial_b_MHz": {"HSE06": 4.33, "DD-PBE0": 4.31, "r²SCAN": 4.41, "PBEsol": 3.99, "PBEsol on the mesh": 3.97}, "principal_values_in_HSE06_MHz": [18.5, 5.53, 5.46], "axis_of_b_in_HSE06": "1.00 0.02 -0.02", "quadrupole_coupling_eQVzz/h_MHz": {"HSE06": 0.56, "DD-PBE0": 0.56, "r²SCAN": 0.56, "PBEsol": 0.54, "PBEsol on the mesh": 0.54}, "η_in_HSE06": 0.23}, {"nucleus": "⁶⁹Ga", "count": 2, "place_Å": "4.87 0.93 0.73", "from_the_nearest_atom_with_the_most_spin_Å": 5.01, "neighbours": "4 N at 1.92 to 1.96 Å", "spin_on_each_atom": {"HSE06": 0.006, "DD-PBE0": 0.007, "r²SCAN": 0.007, "PBEsol": 0.008, "PBEsol on the mesh": 0.008}, "spin_in_its_sphere_in_HSE06": {"p": 0.004, "d": 0.003}, "isotropic_a_MHz": {"HSE06": 9.1, "DD-PBE0": 10.6, "r²SCAN": 9.53, "PBEsol": 16.6}, "axial_b_MHz": {"HSE06": 3.84, "DD-PBE0": 3.98, "r²SCAN": 4.13, "PBEsol": 4.28, "PBEsol on the mesh": 4.41}, "principal_values_in_HSE06_MHz": [16.8, 5.88, 4.63], "axis_of_b_in_HSE06": "0.74 0.56 0.37", "quadrupole_coupling_eQVzz/h_MHz": {"HSE06": -12.1, "DD-PBE0": -11.9, "r²SCAN": -11.6, "PBEsol": -11.4, "PBEsol on the mesh": -11.4}, "η_in_HSE06": 0.72}, {"nucleus": "¹⁴N", "count": 2, "place_Å": "-1.61 -2.82 0.08", "from_the_nearest_atom_with_the_most_spin_Å": 3.25, "neighbours": "4 Ga at 1.94 to 1.97 Å", "spin_on_each_atom": {"HSE06": 0.065, "DD-PBE0": 0.065, "r²SCAN": 0.069, "PBEsol": 0.066, "PBEsol on the mesh": 0.066}, "spin_in_its_sphere_in_HSE06": {"s": 0.004, "p": 0.044}, "isotropic_a_MHz": {"HSE06": 9.58, "DD-PBE0": 9.05, "r²SCAN": 10.9, "PBEsol": 7.61, "PBEsol on the mesh": 7.5}, "core's_part_of_a_in_HSE06_MHz": -3.24, "axial_b_MHz": {"HSE06": 3.27, "DD-PBE0": 3.29, "r²SCAN": 3.49, "PBEsol": 3.23, "PBEsol on the mesh": 3.19}, "principal_values_in_HSE06_MHz": [16.1, 6.31, 6.31], "axis_of_b_in_HSE06": "0.57 0.82 0.05", "quadrupole_coupling_eQVzz/h_MHz": {"HSE06": 0.57, "DD-PBE0": 0.57, "r²SCAN": 0.57, "PBEsol": 0.54, "PBEsol on the mesh": 0.53}, "η_in_HSE06": 0.51}], "agreement_between_methods": {"about": "Each is against HSE06. The overlap is 1 − Σ|s − s′|/Σ(|s| + |s′|) over all atoms, and is 1 where their spins are the same. The counts and the mean are over the shells above that have a principal value of 5 MHz or more in HSE06, and the mean is of the changes' sizes, in the principal value whose axis lies nearest to that of HSE06's largest.", "DD-PBE0": {"overlap_of_the_atoms'_spins": 0.98, "shells_with_the_same_sign_of_a": "8 of 8", "same_strongest_shell": true, "mean_change_in_the_largest_principal_value_percent": 5}, "r²SCAN": {"overlap_of_the_atoms'_spins": 0.95, "shells_with_the_same_sign_of_a": "8 of 8", "same_strongest_shell": true, "mean_change_in_the_largest_principal_value_percent": 8}, "PBEsol": {"overlap_of_the_atoms'_spins": 0.91, "shells_with_the_same_sign_of_a": "8 of 8", "same_strongest_shell": true, "mean_change_in_the_largest_principal_value_percent": 28}}, "host_crystal": {"space_group": "P6_3mc", "primitive_cell_Å": ["3.1839 0.0000 0.0000", "-1.5920 2.7574 0.0000", "0.0000 0.0000 5.1846"], "supercell_matrix": [[3, -1, 1], [-2, -3, 2], [1, -2, -2]], "nearest_image_Å": 12.6}, "run_times": ["a rough start in PBEsol or PBEsol+U, an HSE06 relaxation, and the couplings in HSE06 and then in the three other methods, and in PBEsol on a mesh, in VASP (156 atoms): 11,935 s on 32 vCPUs (AMD EPYC)."]}